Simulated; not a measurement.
{"formula": "Ga3AlP4", "space_group": "P-43m", "property": "a dopant's or impurity's charge states, levels and formation energy", "of": {"defect": "F on P's site"}, "series": ["Guests on P's site in Ga3AlP4 (P-43m)", "F on P's site in different crystals"], "results": {"r²SCAN": {"method": {"name": "r²SCAN supercell at one k-point, searched from several starting structures in PBEsol, corrected for its size, and set against HSE06's band edges, with the energies of the states that are stable or nearly so from a larger supercell of 96 atoms", "program": "VASP 6.6.1 for the supercells and the alignment of the band edges, and our DFT code for the host's permittivities, gap in HSE06 and competing phases, with our own scripts for the search, the relaxations and the size correction", "known_error": "As it's run here, against 16 measured levels of s and p elements on a site (12 in Si or Ge), this method was 0.09 eV off on average, or 7% of the gap (34% at worst), where guessing mid-gap is 31% off. That passed our mark. It gave no value for 2 more. The tests of the method as it's run here weren't blind: the calculation, and our rules for which values count, were refined after results on those cases had been seen, though nothing was fitted to them. Formation energies were checked only for 8 interstitial 3d metals in Si, and were 0.43 eV (16%) from measured ones on average, and mostly too low.", "formation_energies": "They are VASP's, all raised by 0.03 eV, which is our DFT code's difference from it on single points at a charge of 0, each with its own elements. That is because VASP's PAW files here are lighter."}, "values": {"host_band_gap_in_HSE06_eV": 2.29, "stable_charges": [2, 0, -2], "further_charges_may_be_stable": true, "transition_levels": [{"charges": "+2/0", "above_valence_band_eV": 0.95, "below_conduction_band_eV": 1.34}, {"charges": "0/-2", "above_valence_band_eV": 2.1, "below_conduction_band_eV": 0.18}], "formation_energy_with_fermi_level_at_valence_band_top_eV": {"+2": 1.05, "+1": 2.17, "0": 2.95, "-1": 5.14, "-2": 7.16}, "formation_energy_with_fermi_level_in_mid_gap_eV": 2.95, "growth_for_these_energies": {"favours_the_defect": "most", "chemical_potentials_from_elements_at_0_K_eV": {"F": -5.02, "P": -1.05}, "in_equilibrium_with": ["elemental Ga", "solid GaP from the Materials Project", "solid AlP from the Materials Project", "solid AlF₃ from the Materials Project"]}}, "bader_charges": {"method": "Bader's partition of r²SCAN's density in our DFT code, on VASP's structures and spins, in units of e. They are usually much smaller than formal charges.", "by_the_cell's_charge": {"+2": {"guest": -0.91, "atom_that_it_replaces": -1.24, "nearest_neighbours": [{"element": "Al", "count": 1, "mean_charge": 2.33, "in_the_perfect_crystal": 2.21}]}, "0": {"guest": -0.93, "atom_that_it_replaces": -1.24, "nearest_neighbours": [{"element": "Ga", "count": 1, "mean_charge": 1.06, "in_the_perfect_crystal": 0.92}, {"element": "Al", "count": 1, "mean_charge": 2.3, "in_the_perfect_crystal": 2.21}]}, "−2": {"guest": -0.94, "atom_that_it_replaces": -1.24, "nearest_neighbours": [{"element": "Al", "count": 1, "mean_charge": 2.31, "in_the_perfect_crystal": 2.21}]}}}, "second_code": {"method": "Our DFT code repeated the stable states in r²SCAN as single points on VASP's structures and spins, with its own PAW files and its own energies of the elements. It then searched each for a lower electronic state, with the spin free and the atoms held. The structures, the band edges, any change in a larger supercell and any hydrogen-like estimate are taken from the first calculation, so those aren't checked.", "levels_above_valence_band": {"(+2/0)": {"VASP_eV": 0.95, "dft_eV": 0.95, "difference_as_percent_of_the_gap": 0.2}, "(0/−2)": {"VASP_eV": 2.1, "dft_eV": 2.1, "difference_as_percent_of_the_gap": -0.2}}, "formation_energy_from_the_elements_in_mid_gap": {"VASP_eV": -1.04, "dft_eV": -1.02, "difference_as_percent": 2.5}, "search_by_charge": {"+2": "It found no state more than 0.05 eV lower.", "0": "It found no state more than 0.05 eV lower.", "−2": "It found no state more than 0.05 eV lower."}}, "g0w0": {"method": "Our DFT code ran G₀W₀ from r²SCAN, without spin–orbit coupling, on the host's own cell, with a k-mesh of 3×3×3, and on the defect's closed shells, with the supercell's 48 sites and one k-point. A closed shell's quasiparticle gives the level with the atoms held, and our own code corrects that for the cell's size, taking its charge as a point. VASP's energy of the relaxation that follows is added where an electron leaves, and subtracted where one arrives. A level that takes several electrons at once is the mean of its steps. These levels weren't converged in the cell's size or checked against measurements, and a d or f level can depend strongly on the functional from which G₀W₀ starts.", "host's_gap_eV": 2.5, "levels": {"(+2/0)": {"r²SCAN's_level_as_percent_of_HSE06's_gap": 42, "G₀W₀'s_level_above_its_valence_band_eV": 1.07, "as_percent_of_its_gap": 43, "steps": [{"from_charge": 2, "to_charge": 1, "G₀W₀'s_level_with_the_atoms_held_eV": 1.54, "r²SCAN's_relaxation_energy_eV": 0.22, "change_in_a_larger_supercell_eV": -0.01}, {"from_charge": 0, "to_charge": 1, "G₀W₀'s_level_with_the_atoms_held_eV": -0.07, "r²SCAN's_relaxation_energy_eV": 0.88, "change_in_a_larger_supercell_eV": 0.02}]}, "(0/−2)": {"r²SCAN's_level_as_percent_of_HSE06's_gap": 92, "G₀W₀'s_level_above_its_valence_band_eV": 2.31, "as_percent_of_its_gap": 93, "steps": [{"from_charge": 0, "to_charge": -1, "G₀W₀'s_level_with_the_atoms_held_eV": 2.6, "r²SCAN's_relaxation_energy_eV": 0.15, "further_fall_to_the_orientation_as_found_eV": 0.1, "note": "That relaxation is to the final state as relaxed again from its copy nearest the initial structure. The further fall is probably an artefact of this supercell and its k-point. It enters the level as a relaxation does, since the larger supercell's change counts from the orientation as found.", "change_in_a_larger_supercell_eV": 0.1}, {"from_charge": -2, "to_charge": -1, "G₀W₀'s_level_with_the_atoms_held_eV": 1.75, "r²SCAN's_relaxation_energy_eV": 0.41, "doubt": "Relaxed from its copy nearest the initial structure, the final state lies 0.10 eV higher in this supercell, so the relaxation energy is unsure by at least that difference.", "change_in_a_larger_supercell_eV": 0.02}]}}}}, "HSE06": {"method": {"name": "HSE06 supercell at one k-point, with the atoms relaxed from where r²SCAN left them after a search in PBEsol, and corrected for its size, with r²SCAN's changes of energy in a larger supercell of 96 atoms", "program": "Our DFT code, after the semilocal runs in VASP 6.6.1, with our own scripts for the search, the relaxations and the size correction", "known_error": "As it's run here, against 18 measured levels of s and p elements on a site (13 in Si or Ge), this method was 0.08 eV off on average, or 9% of the gap (36% at worst), and mostly too high, where guessing mid-gap is 32% off. That passed our mark. The tests of the method as it's run here weren't blind: the calculation, and our rules for which values count, were refined after results on those cases had been seen, though nothing was fitted to them."}, "values": {"host_band_gap_eV": 2.29, "stable_charges": [2, 0, -2], "transition_levels": [{"charges": "+2/0", "above_valence_band_eV": 1.0, "below_conduction_band_eV": 1.29}, {"charges": "0/-2", "above_valence_band_eV": 2.13, "below_conduction_band_eV": 0.16}]}}, "DD-RSH-CAM": {"method": {"name": "DD-RSH-CAM supercell at one k-point, with the atoms relaxed from where r²SCAN left them after a search in PBEsol, and corrected for its size, with r²SCAN's changes of energy in a larger supercell of 96 atoms", "program": "Our DFT code, after the semilocal runs in VASP 6.6.1, with our own scripts for the search, the relaxations and the size correction", "known_error": "As it's run here, against 16 measured levels of s and p elements on a site (13 in Si or Ge), this method was 0.10 eV off on average, or 10% of the gap (42% at worst), and mostly too high, where guessing mid-gap is 31% off. That passed our mark. It gave no value for 2 more. The tests of the method as it's run here weren't blind: the calculation, and our rules for which values count, were refined after results on those cases had been seen, though nothing was fitted to them."}, "values": {"host_band_gap_eV": 2.38, "stable_charges": [2, 0, -2], "transition_levels": [{"charges": "+2/0", "above_valence_band_eV": 0.98, "below_conduction_band_eV": 1.39}, {"charges": "0/-2", "above_valence_band_eV": 2.2, "below_conduction_band_eV": 0.18}]}}}, "formation_energy_from_the_elements_in_mid_gap": {"about": "The guest comes from its element at 0 K, and any atom that it replaces returns to its own, so no compound limits their chemical potentials. The Fermi level is in the middle of HSE06's gap, and each method has its own lowest charge there. The elements have r²SCAN's structures and magnetic orders in each method, but for weak moments and moves worth under 0.05 eV, and any change that r²SCAN found in a larger supercell is added in each. Unless it's noted otherwise, the r²SCAN and rev-vdW-DF2 values are VASP's, shifted by our DFT code's difference from it on single points in r²SCAN. The HSE06 value comes from the same code and supercells as its levels, with no dispersion forces. The rev-vdW-DF2 value comes from single points in VASP on r²SCAN's structures and spins, at each charge within 0.5 eV of the lowest in r²SCAN. HSE06's and rev-vdW-DF2's formation energies haven't been checked against measurements.", "r²SCAN": {"program": "VASP, shifted towards our DFT code", "charge": 0, "energy_eV": -1.02}, "HSE06": {"program": "our DFT code", "charge": 0, "energy_eV": -0.88, "by_charge_with_fermi_level_at_valence_band_top_eV": {"+2": -2.88, "0": -0.88, "−2": 3.38}}, "rev-vdW-DF2": {"program": "VASP, shifted towards our DFT code", "charge": 0, "energy_eV": -1.3}, "agreement": {"on_the_sign": "they agree", "spread_eV": 0.42, "spread_as_percent_of_the_mean_size": 39}}, "explaining_quantities": {"about": "These are for the first supercell, and the charges that came out stable, except those whose energy is only an estimate. Each functional relaxes from the last one's structure, and stops once it's predicted to gain under 8 meV more (16 in r²SCAN, after its first step), so distances may be a few hundredths of an Å off its own minimum, or still the last one's. One k-point can split bonds that should be equal, by as much as 6% for a soft centre in a narrow gap, and so a splitting of that size doesn't show a real distortion. A guest's move off its site may be false too. Orbitals are Kohn–Sham ones at the supercell's one k-point, which misses the band edges, and count from that functional's own valence-band top with no correction for the cell's charge, so they aren't transition levels. The nearest atoms needn't all be bonded.", "host_band_edges_on_r²SCAN's_structure_with_the_mean_potentials_aligned": {"r²SCAN": {"valence_band_top_eV": 0.0, "conduction_band_bottom_eV": 1.89}, "HSE06": {"valence_band_top_eV": -0.26, "conduction_band_bottom_eV": 2.03}}, "host_static_permittivity_in_r²SCAN_principal_values": [10.9, 10.9, 10.9], "r²SCAN": {"moments_and_shares": "within VASP's atomic spheres", "nearest_atoms_of_the_replaced_atom_Å": {"Ga": [2.36, 2.36, 2.36], "Al": [2.36]}, "by_charge": {"+2": {"nearest_atoms_Å": {"Al": [1.76], "Ga": [2.9, 2.93, 3.06]}, "guest_off_its_site_Å": 0.53, "largest_move_of_a_host_atom_Å": 0.41, "the_cell's_moment_μB": 0, "highest_filled_orbital": {"eV": -0.76, "percent_on_the_guest": 0}, "lowest_empty_orbital": {"eV": 1.46, "percent_on_the_guest": 3}}, "0": {"nearest_atoms_Å": {"Al": [1.8], "Ga": [2.12, 2.97, 2.98]}, "guest_off_its_site_Å": 1.14, "largest_move_of_a_host_atom_Å": 0.54, "the_cell's_moment_μB": 0, "highest_filled_orbital": {"eV": -0.16, "percent_on_the_guest": 3}, "lowest_empty_orbital": {"eV": 1.94, "percent_on_the_guest": 1}}, "-2": {"nearest_atoms_Å": {"Al": [1.71], "Ga": [2.45, 2.75, 2.76]}, "guest_off_its_site_Å": 1.22, "largest_move_of_a_host_atom_Å": 0.87, "the_cell's_moment_μB": 0, "highest_filled_orbital": {"eV": 1.01, "percent_on_the_guest": 2}, "lowest_empty_orbital": {"eV": 2.06, "percent_on_the_guest": 1}}}}, "HSE06": {"moments_and_shares": "Hirshfeld's and Voronoi's, in our DFT code", "nearest_atoms_of_the_replaced_atom_Å": {"Ga": [2.36, 2.36, 2.36], "Al": [2.36]}, "by_charge": {"+2": {"nearest_atoms_Å": {"Al": [1.76], "Ga": [2.92, 2.95, 3.07]}, "guest_off_its_site_Å": 0.52, "largest_move_of_a_host_atom_Å": 0.43, "the_cell's_moment_μB": 0, "highest_filled_orbital": {"eV": -0.8, "percent_on_the_guest": 0}, "lowest_empty_orbital": {"eV": 1.94, "percent_on_the_guest": 7}}, "0": {"nearest_atoms_Å": {"Al": [1.79], "Ga": [2.13, 2.98, 2.99]}, "guest_off_its_site_Å": 1.16, "largest_move_of_a_host_atom_Å": 0.54, "the_cell's_moment_μB": 0, "highest_filled_orbital": {"eV": -0.18, "percent_on_the_guest": 4}, "lowest_empty_orbital": {"eV": 2.4, "percent_on_the_guest": 2}}, "-2": {"nearest_atoms_Å": {"Al": [1.68], "Ga": [2.54, 2.73, 2.78]}, "guest_off_its_site_Å": 1.22, "largest_move_of_a_host_atom_Å": 0.94, "the_cell's_moment_μB": 0, "highest_filled_orbital": {"eV": 1.04, "percent_on_the_guest": 2}, "lowest_empty_orbital": {"eV": 2.51, "percent_on_the_guest": 1}}}}, "DD-RSH-CAM": {"moments_and_shares": "Hirshfeld's and Voronoi's, in our DFT code", "nearest_atoms_of_the_replaced_atom_Å": {"Al": [2.35], "Ga": [2.37, 2.37, 2.37]}, "by_charge": {"+2": {"nearest_atoms_Å": {"Al": [1.74], "Ga": [2.9, 2.93, 3.05]}, "guest_off_its_site_Å": 0.52, "largest_move_of_a_host_atom_Å": 0.41, "the_cell's_moment_μB": 0, "highest_filled_orbital": {"eV": -0.78, "percent_on_the_guest": 0}, "lowest_empty_orbital": {"eV": 2.05, "percent_on_the_guest": 8}}, "0": {"nearest_atoms_Å": {"Al": [1.78], "Ga": [2.12, 2.97, 2.98]}, "guest_off_its_site_Å": 1.16, "largest_move_of_a_host_atom_Å": 0.54, "the_cell's_moment_μB": 0, "highest_filled_orbital": {"eV": -0.17, "percent_on_the_guest": 4}, "lowest_empty_orbital": {"eV": 2.54, "percent_on_the_guest": 2}}, "-2": {"nearest_atoms_Å": {"Al": [1.68], "Ga": [2.48, 2.75, 2.77]}, "guest_off_its_site_Å": 1.21, "largest_move_of_a_host_atom_Å": 0.89, "the_cell's_moment_μB": 0, "highest_filled_orbital": {"eV": 1.12, "percent_on_the_guest": 2}, "lowest_empty_orbital": {"eV": 2.66, "percent_on_the_guest": 1}}}}}, "structure": {"host": {"relaxed_in": "r²SCAN", "relaxed_by": "our DFT code", "cell": {"a": 5.459}, "sites": [["Ga", "3c", 0, 0.5, 0.5], ["Al", "1a", 0, 0, 0], ["P", "4e", 0.25, 0.25, 0.25]], "starting_structure": "an ordered model of a disordered alloy, made by putting other elements into a structure from the Materials Project or the Crystallography Open Database and relaxing it with the learned potential PET-OMat"}, "defect_in_r²SCAN": {"supercell_vectors_Å": [[-5.459, -5.459, 5.459], [-5.459, 5.459, 5.459], [-5.459, 0.0, -10.919]], "the_16_nearest_atoms_from_the_guest_by_charge_Å": {"+2": [["Al", -1.01, -1.06, -0.98], ["Ga", 1.89, 1.81, -1.25], ["Ga", -1.29, 1.81, 1.91], ["Ga", 1.93, -1.37, 1.94], ["P", -2.39, 0.25, -2.37], ["P", 0.32, -2.46, -2.36], ["P", -2.38, -2.46, 0.34], ["P", 0.28, 2.98, -2.4], ["P", -2.44, 2.98, 0.31], ["P", 3.07, 0.2, -2.41], ["P", -2.43, 0.2, 3.09], ["P", 3.08, -2.52, 0.31], ["P", 0.29, -2.51, 3.1], ["Ga", -1.07, 1.59, -3.77], ["Ga", -3.8, 1.58, -1.04], ["Ga", 1.64, -1.12, -3.77]], "0": [["Al", -0.44, -1.25, -1.21], ["Ga", -0.48, 1.45, 1.47], ["Ga", 2.62, 1.03, -0.95], ["Ga", 2.63, -0.97, 1.03], ["P", -1.67, 0.06, -2.7], ["P", -1.67, -2.73, 0.11], ["P", -1.7, 2.81, 0.05], ["P", -1.68, 0.01, 2.82], ["Ga", -3.03, 1.39, -1.3], ["Ga", -3.05, -1.44, 1.53], ["P", 1.16, 2.57, -2.46], ["P", 1.08, -2.57, -2.55], ["P", 1.23, -2.5, 2.56], ["P", 1.19, 2.67, 2.65], ["Ga", -0.24, 1.42, -3.99], ["Ga", -0.19, -4.02, 1.43]], "-2": [["Al", -0.64, -1.33, -0.87], ["Ga", -0.03, 1.11, 2.18], ["Ga", 2.49, 1.13, -0.35], ["Ga", 2.06, -0.47, 1.77], ["P", -1.89, 0.12, -2.19], ["P", -1.6, 2.68, 0.77], ["P", -1.78, -2.64, 0.71], ["P", 1.06, 2.67, -1.87], ["P", 0.97, -2.59, -2.04], ["Ga", -3.07, 1.48, -0.65], ["Ga", -0.33, 1.46, -3.35], ["P", -1.8, 0.12, 3.46], ["Ga", -3.15, -1.32, 2.16], ["Al", -0.34, 4.12, -0.63], ["P", 1.02, -2.46, 3.29], ["P", 3.78, 0.11, -2.08]]}}}, "notes": {"on all the methods": ["Charges from +2 to −2 were calculated, in a supercell of 48 atoms whose images lie 9.5 Å apart. There, at one mean-value k-point, away from Γ, VASP relaxed 91 defect structures with PBEsol, and then, with r²SCAN, the best at each charge that the defect held. A relaxation stops, often at its first step in the second functional, once it is predicted to gain under 4 meV more in the first or 8 meV in the second (16 after its first step), and that gain is counted. One that runs out of steps may have up to 50 meV left. The size correction (after Kumagai and Oba) uses a static permittivity of 10.9. Of the structures in PBEsol, 60 began from random distortions, at charges of +2, +1, 0, −1 and −2, and one of these came to no usable end. Where PBEsol left other forms near the best there, the lowest few were relaxed in r²SCAN too. Last, six in PBEsol began from the best structure of a nearby charge. That stage, with its finds carried to nearby charges, lowered the first supercell's own state by 0.10 eV at −1. Since the first supercell's size can decide between close structures, three more of them, at a charge of −2, were relaxed in r²SCAN in a larger one too. No clearly lower state came of that.", "That near the conduction-band bottom, and at so high a charge, (0/−2) may not lie in the gap at all, given the error of the correction for the cell's size.", "Only the nearest neighbours are listed, so longer bonds may be left out.", "Every value leaves out spin–orbit coupling, which in r²SCAN narrows the host's gap by 0.02 eV (1%).", "The host was relaxed with its symmetry kept. On a coarser k-mesh that both codes took, VASP's gap with the supercell's PAW files differs from our DFT code's in HSE06 by +0.000 eV (+0.0%), and in DD-RSH-CAM by +0.007 eV (+0.3%).", "DD-RSH-CAM's share of exact exchange comes from the electronic permittivity in r²SCAN, and wasn't made self-consistent. Fitted to the screening in the random-phase approximation on r²SCAN's bands, its inverse range is 1.25 Å⁻¹.", "The search can still miss a lower structure. In 91 settled defects of a random sample, twelve further random starting structures at each charge that they held lowered the least energy at some Fermi level by over 0.1 eV in 11, in r²SCAN's first supercell. The median of those falls was 0.4 eV (17% of the gap), and the largest 1.9 eV. Counting unstable charges too, 27 of 424 states fell by over 0.1 eV. This record's values include no such further random structures.", "At a charge of −1, the stage with random starts replaced the search's earlier state, for a gain of under 0.5 eV. That earlier state didn't go on to any larger supercell or hybrid, where it could be the lower. ", "To scale any error here, 0.1 eV is 4.4% of this crystal's gap in HSE06. The tests and other runs of ours that the methods' notes cite mostly used earlier builds of the programs."], "on r²SCAN": ["Aligned by the mean electrostatic potential, HSE06's valence-band top lies 0.26 eV below r²SCAN's, and its conduction-band bottom 0.14 eV above r²SCAN's, whose gap is 1.89 eV with the supercell's settings. Unless it is said below, a deep level stays put while those edges move, so its depth changes by that edge's shift.", "With r²SCAN, VASP also relaxed the states that are stable or nearly so in a larger supercell, of 96 atoms whose images lie 13.4 Å apart, and corrected them likewise. That changed their energies by −0.03 eV at +2, −0.04 eV at +1, −0.02 eV at 0, +0.08 eV at −1 and +0.10 eV at −2. The results include those changes, while the structures and the relaxation that follows a capture are the first cell's. Any other charge takes the change of the nearest one that was repeated. Counting from the valence-band top, the first cell alone gave (+2/0) at 0.95 eV; (0/−2) at 2.04 eV.", "The level (+2/0) takes more than one electron at once (negative U), and there the charge +1 lies 0.17 eV higher. The level (0/−2) takes more than one electron at once, but there the charge −1 lies 0.08 eV higher, so near that a negative U isn't shown.", "At a charge of +2, it has 1 Al at 1.76 Å, where P had 3 Ga at 2.36 Å and 1 Al at 2.36 Å (of which 3 Ga are now 2.90 to 3.06 Å away), and lies 0.5 Å off the site. At a charge of 0, it has 1 Al at 1.80 Å and 1 Ga at 2.12 Å, where P had 3 Ga at 2.36 Å and 1 Al at 2.36 Å (of which 2 Ga are now 2.98 Å away), and lies 1.1 Å off the site. At a charge of −2, it has 1 Al at 1.71 Å and 1 Ga at 2.45 Å, where P had 3 Ga at 2.36 Å and 1 Al at 2.36 Å (of which 2 Ga are now 2.76 Å away), and lies 1.2 Å off the site, and one Ga atom has moved 0.9 Å towards the defect's site.", "These energies put the crystal 3 meV per atom above its competing phases of other formulas, which is within the functional's error, so it is taken as level with them, which narrows the chemical potentials' range or fixes them.", "The atoms then move, by 5.1 amu^½ Å in mass-weighted distance, and give 0.22 eV to phonons, so the emission peaks at 0.94 eV. Of that relaxation, 0.02 eV is the correction for the cell's size, mostly for the ions' polarisation beyond it. The motion and its forces are only those within the cell. By the forces that set off that motion, the phonons' mean energy is 23 meV, and so the Huang–Rhys factor is 9.7. That makes the band 0.17 eV wide at half its height in the cold, and 0.26 eV at 300 K. The two states' parabolas cross 1.00 eV up, which is the classical barrier to capture without light. Any error in HSE06's gap passes into these energies. That isn't among the levels above, since the state at a charge of +1 misses being stable by 0.17 eV where it comes nearest. In that state, with one unpaired electron and 56% of the atoms' spin on two Ga, it has 1 Al at 1.81 Å and 1 Ga at 2.18 Å, where P had 3 Ga at 2.36 Å and 1 Al at 2.36 Å (of which 2 Ga are now 3.10 Å away), and lies 0.9 Å off the site. Stiff modes rule the phonons' mean energy, so the Huang–Rhys factor is a lower bound. In our tests of an earlier version of this method in GaN, emission peaks were 0.15 to 0.9 eV too low, or 4 to 26% of its gap.", "F₂ is taken as no richer than at 1000 K and 1 bar, and all else is at 0 K.", "The chemical potentials rest on energies at 0 K in r²SCAN, by our DFT code, of the elements, the host and any competing phases, each relaxed within its symmetry and searched for lower magnetic states in small cells. Those phases were picked from lists of known and predicted crystals by earlier calculations and learned potentials' estimates, so one may have been missed. Unmeasured cells that seem to be only the host with a little of the guest weren't counted."], "on HSE06": ["Our DFT code then relaxed the perfect cell and five of the defect's structures in HSE06, on the same lattice. The perfect cell's atoms hardly moved. The valence-band top and the gap of 2.29 eV are HSE06's by our DFT code for the crystal's own cell, whose atoms were relaxed likewise, but on a k-mesh and with its symmetry kept. That hardly changed the gap.", "At each structure's end our DFT code searched for a lower electronic state, with the net spin free. The atoms were held in that search, so it can miss a state that is lower only once they have moved. For the states that count it found none more than 0.03 eV lower.", "With r²SCAN, VASP also relaxed the states that are stable or nearly so in a larger supercell, of 96 atoms whose images lie 13.4 Å apart, and corrected them likewise. That changed their energies by −0.03 eV at +2, −0.04 eV at +1, −0.02 eV at 0, +0.08 eV at −1 and +0.10 eV at −2. HSE06 wasn't run in that cell, and its energies at those charges are given the same changes. Any other charge takes the change of the nearest one that was repeated.", "As the Fermi level rises through the gap, the defect's charge goes from +2 to 0, then −2. (+2/0) lies 1.00 eV above the valence-band top and 1.29 eV below the conduction-band bottom. It takes more than one electron at once (negative U), and there the charge +1 lies 0.24 eV higher. (0/−2) lies 2.13 eV above the valence-band top and 0.16 eV below the conduction-band bottom. It takes more than one electron at once (negative U), and there the charge −1 lies 0.15 eV higher.", "Counting from the valence-band top, the study from r²SCAN's energies, in the same gap, has (+2/0) at 0.95 eV; (0/−2) at 2.10 eV.", "At a charge of +2, it has 1 Al at 1.76 Å, where P had 3 Ga at 2.36 Å and 1 Al at 2.36 Å (of which 3 Ga are now 2.92 to 3.07 Å away), and lies 0.5 Å off the site. At a charge of 0, it has 1 Al at 1.79 Å and 1 Ga at 2.13 Å, where P had 3 Ga at 2.36 Å and 1 Al at 2.36 Å (of which 2 Ga are now 2.99 Å away), and lies 1.2 Å off the site. At a charge of −2, it has 1 Al at 1.68 Å and 1 Ga at 2.54 Å, where P had 3 Ga at 2.36 Å and 1 Al at 2.36 Å (of which 2 Ga are now 2.73 to 2.78 Å away), and lies 1.2 Å off the site, and one Ga atom has moved 0.9 Å towards the defect's site.", "The defect's own relaxation in HSE06 gained 0.01 eV at +2, 0.01 eV at +1, 0.01 eV at 0, 0.01 eV at −1 and 0.04 eV at −2.", "The following capture's numbers are only for information, and aren't settled, since one of its two states isn't counted as stable. At a charge of +1 the defect can capture a hole from the valence-band top, which frees 1.24 eV. The atoms then move, by 5.3 amu^½ Å in mass-weighted distance, and give 0.65 eV to phonons, so the emission peaks at 0.59 eV. Of that relaxation, 0.08 eV is the correction for the cell's size, mostly for the ions' polarisation beyond it. The motion and its forces are only those within the cell. By the forces that set off that motion, the phonons' mean energy is 21 meV, and so the Huang–Rhys factor is 31. That makes the band 0.28 eV wide at half its height in the cold, and 0.44 eV at 300 K. The two states' parabolas cross 0.13 eV up, which is the classical barrier to capture without light. Any error in HSE06's gap passes into these energies. This capture is at the level (+2/+1), 1.24 eV above the valence-band top and 1.05 eV below the conduction-band bottom. That isn't among the levels above, since the state at a charge of +1 misses being stable by 0.24 eV where it comes nearest. In that state, with one unpaired electron and 46% of the atoms' spin on two Ga, it has 1 Al at 1.80 Å and 1 Ga at 2.19 Å, where P had 3 Ga at 2.36 Å and 1 Al at 2.36 Å (of which 2 Ga are now 3.12 Å away), and lies 0.9 Å off the site."], "on DD-RSH-CAM": ["Our DFT code then relaxed the perfect cell and five of the defect's structures in DD-RSH-CAM, on the same lattice. The perfect cell's atoms moved by up to 0.01 Å, which gained 0.01 eV, and the defect's structures were given the same moves beforehand. The valence-band top and the gap of 2.38 eV are DD-RSH-CAM's by our DFT code for the crystal's own cell, whose atoms were relaxed likewise, but on a k-mesh and with its symmetry kept. That widened the gap by 0.01 eV. DD-RSH-CAM's share of exact exchange falls from 100% at short range to 11% at long range, which is the inverse of the crystal's electronic permittivity, and is half way between at 0.4 Å.", "At each structure's end our DFT code searched for a lower electronic state, with the net spin free. The atoms were held in that search, so it can miss a state that is lower only once they have moved. For the states that count it found none more than 0.03 eV lower.", "With r²SCAN, VASP also relaxed the states that are stable or nearly so in a larger supercell, of 96 atoms whose images lie 13.4 Å apart, and corrected them likewise. That changed their energies by −0.03 eV at +2, −0.04 eV at +1, −0.02 eV at 0, +0.08 eV at −1 and +0.10 eV at −2. DD-RSH-CAM wasn't run in that cell, and its energies at those charges are given the same changes. Any other charge takes the change of the nearest one that was repeated.", "As the Fermi level rises through the gap, the defect's charge goes from +2 to 0, then −2. (+2/0) lies 0.98 eV above the valence-band top and 1.39 eV below the conduction-band bottom. It takes more than one electron at once (negative U), and there the charge +1 lies 0.24 eV higher. (0/−2) lies 2.20 eV above the valence-band top and 0.18 eV below the conduction-band bottom. It takes more than one electron at once (negative U), and there the charge −1 lies 0.18 eV higher.", "Counting from the valence-band top, the study from r²SCAN's energies, in HSE06's gap of 2.3 eV, has (+2/0) at 0.95 eV; (0/−2) at 2.10 eV. That puts (+2/0) 1.34 eV and (0/−2) 0.18 eV below HSE06's conduction-band bottom.", "At a charge of +2, it has 1 Al at 1.74 Å, where P had 1 Al at 2.35 Å and 3 Ga at 2.37 Å (of which 3 Ga are now 2.90 to 3.05 Å away), and lies 0.5 Å off the site. At a charge of 0, it has 1 Al at 1.78 Å and 1 Ga at 2.12 Å, where P had 1 Al at 2.35 Å and 3 Ga at 2.37 Å (of which 2 Ga are now 2.98 Å away), and lies 1.2 Å off the site. At a charge of −2, it has 1 Al at 1.68 Å and 1 Ga at 2.48 Å, where P had 1 Al at 2.35 Å and 3 Ga at 2.37 Å (of which 2 Ga are now 2.76 Å away), and lies 1.2 Å off the site, and one Ga atom has moved 0.9 Å towards the defect's site.", "The defect's own relaxation in DD-RSH-CAM gained 0.02 eV at +2, 0.02 eV at +1, 0.02 eV at 0, 0.03 eV at −1 and 0.04 eV at −2.", "The following capture's numbers are only for information, and aren't settled, since one of its two states isn't counted as stable. At a charge of +1 the defect can capture a hole from the valence-band top, which frees 1.22 eV. The atoms then move, by 5.4 amu^½ Å in mass-weighted distance, and give 0.64 eV to phonons, so the emission peaks at 0.58 eV. Of that relaxation, 0.07 eV is the correction for the cell's size, mostly for the ions' polarisation beyond it. The motion and its forces are only those within the cell. By the forces that set off that motion, the phonons' mean energy is 21 meV, and so the Huang–Rhys factor is 30. That makes the band 0.27 eV wide at half its height in the cold, and 0.44 eV at 300 K. The two states' parabolas cross 0.13 eV up, which is the classical barrier to capture without light. Any error in DD-RSH-CAM's gap passes into these energies. That isn't among the levels above, since the state at a charge of +1 misses being stable by 0.24 eV where it comes nearest. In that state, with one unpaired electron and 46% of the atoms' spin on two Ga, it has 1 Al at 1.78 Å and 1 Ga at 2.18 Å, where P had 1 Al at 2.35 Å and 3 Ga at 2.37 Å (of which 2 Ga are now 3.10 Å away), and lies 0.9 Å off the site."]}, "run_times": ["HSE06 single point, with a search for lower states, in our DFT code, 2 runs (48 atoms): 97 to 138 s each on 8 vCPUs (AMD EPYC, Intel Xeon).", "HSE06 relaxation, with a search for lower states, in our DFT code, 7 runs (48 atoms): 101 to 1,097 s each on 8 vCPUs (AMD EPYC, Intel Xeon).", "HSE06 band edges of the host in our DFT code, 2 runs (8 atoms): 10 to 20 s each on 16 vCPUs (AMD EPYC, Intel Xeon).", "HSE06 relaxation of the host's own cell in our DFT code (8 atoms): 9 s on 8 vCPUs (AMD EPYC).", "DD-RSH-CAM single point, with a search for lower states, in our DFT code, 2 runs (48 atoms): 93 to 223 s each on 8 vCPUs (AMD EPYC).", "DD-RSH-CAM relaxation, with a search for lower states, in our DFT code, 7 runs (48 atoms): 289 to 825 s each on 8 vCPUs (AMD EPYC, Intel Xeon).", "DD-RSH-CAM band edges of the host in our DFT code, 2 runs (8 atoms): 25 to 26 s each on 16 vCPUs (Intel Xeon).", "DD-RSH-CAM relaxation of the host's own cell in our DFT code (8 atoms): 35 s on 8 vCPUs (Intel Xeon).", "HSE06 single point of a reference in our DFT code, 2 runs (2 to 4 atoms): 5 to 20 s each on 8 vCPUs (AMD EPYC).", "r²SCAN single point, with a search for lower states, in our DFT code, 4 runs (48 atoms): 35 to 110 s each on 8 vCPUs (AMD EPYC, Intel Xeon).", "r²SCAN single point of a reference in our DFT code, 2 runs (2 to 4 atoms): 5 to 7 s each on 8 vCPUs (AMD EPYC, Intel Xeon).", "G₀W₀ of the host in our DFT code (8 atoms): 22 s on 16 vCPUs (Intel Xeon).", "G₀W₀ of a doped supercell in our DFT code, 3 runs (48 atoms): 46 to 102 s each on 16 vCPUs (AMD EPYC, Intel Xeon)."]}